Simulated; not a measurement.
{"formula": "BaCaMg2", "space_group": "P4/mmm", "property": "plasma frequency and Fermi velocity", "method": {"name": "r²SCAN", "program": "The DFT code and BoltzTraP2 26.3.1", "known_error": "In our tests on 28 metals, its plasma frequencies missed the measured ones by 13% in the median and were mostly too high, most of all in the magnets Fe and FeSn, at 1.7 and 2.6 times the measured."}, "notes": ["BoltzTraP2 interpolated the bands from 354 irreducible k-points. The sums over the Fermi surface are at 300 K, without spin–orbit coupling. The plasma frequency is Drude's, unscreened. All electrons are taken to have one mean free path λ, which isn't calculated. Correlations that make electrons heavier are left out."], "values": {"plasma_frequency_eV": 3.81, "rms_fermi_velocity_1e5_m_per_s": 5.12, "resistivity_times_mean_free_path_1e-16_ohm_m2": 18.7, "lowest_plasma_frequency_eV": 3.48, "highest_plasma_frequency_eV": 3.96, "resistivity_times_mean_free_path_along_best_axis_1e-16_ohm_m2": 17.8, "resistivity_times_mean_free_path_along_worst_axis_1e-16_ohm_m2": 20.7}, "structure": {"cell": {"a": 4.174, "c": 8.354}, "sites": [["Ba", "1a", 0, 0, 0], ["Ca", "1b", 0, 0, 0.5], ["Mg", "2h", 0.5, 0.5, 0.2886]], "relaxed_in": "r²SCAN", "starting_structure": "a calculated one from the Alexandria database"}, "ground_state": {"method": "r²SCAN", "program": "dft", "energy_above_hull_meV_per_atom": 41, "magnetic_order": "none"}, "notes_on_the_results": {"notes": ["The plasma frequency is 3.96 eV in the ab plane and 3.48 along c, with a root mean square of 3.81. On their own k-mesh, these sums have 0.77 states per eV and atom at the Fermi level.", "The resistivity times λ is 17.8 × 10⁻¹⁶ Ω m² in the ab plane and 20.7 along c, with a harmonic mean of 18.7.", "The remaining notes are on the crystal's structure and ground state.", "The crystal's relaxation began in space group Pmmm with 4 atoms in the primitive cell, and ended within 0.03 Å of the higher symmetry of space group P4/mmm."]}, "run_times": {"this_property": ["r²SCAN single point with band energies, 5 runs (4 atoms, 294 k-points): from 10 s (bands at 60 k-points) to 15 s (bands at 320 k-points) on 4 vCPUs (AMD EPYC), summing to 62 s.", "BoltzTraP2, band interpolation and Boltzmann transport, 3 runs (4 atoms, 4 bands): from 7 s (60 irreducible k-points) to 10 s (354 irreducible k-points) on 4 vCPUs (AMD EPYC), summing to 25 s.", "Together these used 5.8 vCPU-minutes."]}}